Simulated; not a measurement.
{"formula": "FrMgGaF6", "space_group": "Imma", "property": "relaxed structure and formation energy", "method": {"name": "r²SCAN", "program": "dft", "known_error": "On oxides and halides in our tests, it missed measured formation enthalpies by 0.07 eV per atom and volumes by 1% on average."}, "notes": ["A learned potential took the relaxation's first steps, and DFT finished it. No distortion of lower symmetry was looked for, except any that an order of spins or orbitals brings, so the crystal may be unstable against one.", "The values with spin–orbit coupling rest on a further run, with no atom moved. All the others leave it out.", "The hull is built from a list of measured and predicted phases of these elements, in the same method. Most of those were relaxed by a learned potential and then loosely by DFT, which in a few left the potential's cell as it was.", "A label such as F1 counts that element's sites, in the structure's order.", "Our list of phases has no other structure of this formula, so none was compared.", "Nearly all the compounds of Fr from which the hull is built are copies of like elements' compounds, so a missing competing phase is likelier than usual.", "Francium has no stable isotope, so this crystal is radioactive.", "The gap of a halide in r²SCAN is typically 25 to 35% too narrow, by our tests."], "structure": {"cell": {"a": 7.264, "b": 7.289, "c": 10.274}, "sites": [["Fr", "4e", 0, 0.25, 0.6193], ["Mg", "4c", 0.25, 0.25, 0.25], ["Ga", "4a", 0, 0, 0], ["F", "4e", 0, 0.25, 0.3183], ["F", "4e", 0, 0.25, 0.937], ["F", "16j", 0.184, 0.054, 0.1216]], "relaxed_in": "r²SCAN", "before_relaxation": {"source": "a guess, made by putting other elements into another crystal's structure, with its cell estimated from like compounds, by learned potentials and a fit to DFT's volumes", "space_group": "Imma", "cell": {"a": 7.287, "b": 7.318, "c": 10.334}, "sites": [["Fr", "4e", 0, 0.25, 0.6181], ["Mg", "4c", 0.25, 0.25, 0.25], ["Ga", "4a", 0, 0, 0], ["F", "4e", 0, 0.25, 0.3192], ["F", "4e", 0, 0.25, 0.9352], ["F", "16j", 0.186, 0.0528, 0.1215]]}}, "values": {"formation_energy_eV_per_atom": -3.315, "energy_above_hull_meV_per_atom": 0, "band_gap_eV": 6.63, "gap_is_direct": false, "least_direct_gap_eV": 6.73, "density_g_per_cm3": 5.26, "volume_Å3_per_atom": 15.11, "magnetic_order": "none", "formation_energy_with_spin_orbit_eV_per_atom": -3.315, "band_gap_with_spin_orbit_eV": 6.63, "least_direct_gap_with_spin_orbit_eV": 6.7, "dimensions_of_bonding": 3, "is_polar": false, "nearest_neighbours_Å": {"Ga–F": 1.87, "Mg–F": 1.95, "Fr–F": 3.09}, "neighbours": {"Fr": "6 F (1 at 3.09, 4 at 3.19 and 1 at 3.26 Å) [FrF₆ octahedron; 12 more F at 3.67 to 3.71 Å]", "Mg": "6 F (2 at 1.95 and 4 at 2.00 Å) [MgF₆ octahedron]", "Ga": "6 F (4 at 1.87 and 2 at 1.93 Å) [GaF₆ octahedron]", "F1": "2 Mg at 1.95 Å (138° apart) and 1 Fr at 3.09 Å", "F2": "2 Ga at 1.93 Å (141° apart) and 1 Fr at 3.26 Å", "F3": "1 Ga at 1.87 Å, 1 Mg at 2.00 Å and 1 Fr at 3.19 Å"}, "shortest_distances_of_other_pairs_Å": {"Mg–Mg": 3.63, "Mg–Ga": 3.64, "Ga–Ga": 3.64}, "lowest_mixture_of_other_formulas": [{"formula": "FrGaF4", "space_group": "P-62m", "share_of_atoms": 0.667, "formation_energy_eV_per_atom": -2.993, "structure_is_by_analogy": true}, {"formula": "MgF2", "space_group": "P4_2/mnm", "share_of_atoms": 0.333, "formation_energy_eV_per_atom": -3.835, "structure_is_from": "the Materials Project"}], "energy_above_that_mixture_meV_per_atom": -41}, "notes_on_the_results": {"notes": ["Through its 6 F, Mg shares corners with 2 Mg (Mg–F–Mg 138°) and 4 Ga. Through its 6 F, Ga shares corners with 4 Mg and 2 Ga (Ga–F–Ga 141°). That count leaves out Fr.", "The formation energy is relative to bcc Fr (a calculated form, as the solid has never been made), hcp Mg, α-Ga and F₂ molecules.", "The relaxed crystal is itself among the listed phases, one built by analogy with a form of CsMgGaF₆.", "No moments survive from a start with parallel spins.", "The band gap is indirect, from a point near k = (0.58, 0, 0) to Γ. The least direct gap lies at Γ. Here k is in the reciprocal axes of the conventional cell."]}, "run_times": {"relaxation_and_ground_state": ["The learned potential PET-MAD, first guess at the structure, which DFT may not use (18 atoms): 18 s on 4 vCPUs (Intel Xeon).", "r²SCAN single point, 3 runs (18 atoms): from 20 s (3×3×3 k-mesh) to 66 s (48 k-points, spin-polarised) on 4 vCPUs (Intel Xeon), summing to 2.0 min.", "r²SCAN relaxation (18 atoms, 48 k-points, 7 steps): 33 s on 16 vCPUs (AMD EPYC).", "r²SCAN single point with band energies (18 atoms, 48 k-points, bands at 55 k-points): 11 s on 16 vCPUs (AMD EPYC).", "r²SCAN single point with band energies, 2 runs (18 atoms, 48 k-points): 24 s (bands at 10 k-points) and 36 s (bands at 11 k-points) on 4 vCPUs (Intel Xeon).", "r²SCAN+SOC single point with band energies (18 atoms, 3×3×3 k-mesh, bands at 12 k-points): 61 s on 16 vCPUs (Intel Xeon).", "Together these used 41 vCPU-minutes."]}}